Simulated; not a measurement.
{"material": "amorphous Ta₇₄Bi₁₄Ti₁₂ oxide", "family": "optical oxide films and glasses", "design": {"base": "Ta", "second": "Bi", "second_percent": 14, "third": "Ti", "third_percent": 12, "fourth": null, "fourth_percent": 0}, "nominal_atomic_percent": {"Bi": 4.24, "O": 69.7, "Ta": 22.42, "Ti": 3.64}, "method": "One cell of this glass, which learned potentials quenched from the melt and DFT then relaxed. One cell's values scatter about the glass's. Springs kept the hot anions from pairing. So fast a quench leaves more disorder than a real glass has, and the composition may really crystallise or unmix. VASP then calculated the cells in r²SCAN+rVV10 at one k-point, without spin. A cell counts as relaxed if no force is over 0.15 eV/Å. A learned potential proposes how the ions follow a strain or a field, and directions in which it slides are pinned. That can leave one cell's modulus a fifth too high. The moduli are Voigt's averages, an upper bound. Neighbours are counted within 1.32 times the cation's usual distance to its three nearest anions, and their means are over the cations. The mean bond length averages each kind of bond's median. The formation energy is from the elements' crystals and molecules, whose runs had their own cutoff and k-meshes, with no correction. The electrons' responses are plain r²SCAN's. The spectrum is of independent electrons on a finer mesh, with the empty bands raised by HSE06's shift. Tauc's line is fitted where α is 30,000 to 200,000 per cm, and no gap is given where it ends well below the cells' lowest transitions. The index is at 633 nm, from ε∞ in a finite field, with that spectrum's dispersion.", "check_against_measurements": {"summary": "Against measurements on dense films and bulk glasses of oxides and oxynitrides, this method's mean error, and its root-mean-square error in a change, were: density 1% low and 5% (45 cases); Young's modulus 18% low and 21% (29 cases); index 1% high and 3% (34 cases); dielectric constant κ 3% low and 37% (76 cases); Tauc gap 13% low and 23% (31 cases, and 1 with no value). Over amorphous materials of all sorts, they were 1% high and 2% for 50 bond lengths, and 1% high and 13% for 53 coordination numbers. No formation energy or thermal conductivity was compared.", "properties": {"density": {"bar": "met", "least_change_taken_as_resolved": "12%"}, "Young's modulus": {"bar": "missed, with an error in a change of 21% (23% among films), against a bar of 11% and 64% for predicting no change", "least_change_taken_as_resolved": "26%"}, "refractive index": {"bar": "missed, with an error in a change of 4.1% among films, against a bar of 3.5% and 19% for predicting no change", "least_change_taken_as_resolved": "7%"}, "dielectric constant κ": {"bar": "missed, with an error in a change of 37% (45% among films), against a bar of 15% and 90% for predicting no change", "least_change_taken_as_resolved": "57%"}, "Tauc gap": {"bar": "missed, with an error in a change of 23%, against a bar of 9% and 39% for predicting no change", "least_change_taken_as_resolved": "26%"}, "mean bond length": {"bar": "missed, with an error in a change of 2.7% among films, against a bar of 2% and 22% for predicting no change", "least_change_taken_as_resolved": "4%"}, "mean coordination number": {"bar": "missed, with an error in a change of 13% (15% among films), against a bar of 10% and 69% for predicting no change", "least_change_taken_as_resolved": "17%"}}}, "atoms_in_the_cell": {"Bi": 4, "O": 69, "Ta": 22, "Ti": 4}, "density_g_per_cm3": 7.291, "youngs_modulus_gpa": 80.681, "mean_coordination": 5.567, "mean_bond_length_angstrom": 1.993, "formation_energy_ev_per_atom": -2.898, "static_dielectric_constant": 21.38, "refractive_index": 2.172, "tauc_gap_ev": 4.371, "bulk_modulus_gpa": 60.346, "shear_modulus_gpa": 31.586, "electronic_dielectric_constant": 4.502, "hse06_gap_between_levels_at_gamma_ev": 4.115, "failures": [], "structure_from_the_learned_potential": {"cubic_cell_side_angstrom": 11.176, "positions_angstrom": {"Bi": [[6.172, 4.121, 2.144], [10.039, 9.435, 9.519], [3.135, 2.424, 3.737], [0.465, 8.256, 6.497]], "O": [[1.184, 10.255, 2.723], [10.783, 5.835, 2.649], [0.708, 2.719, 8.291], [0.467, 8.619, 8.548], [1.945, 7.964, 4.267], [9.402, 1.287, 4.396], [4.918, 9.418, 7.396], [6.459, 5.681, 5.662], [8.052, 9.838, 0.156], [6.39, 3.114, 8.626], [4.969, 3.322, 4.546], [10.747, 4.208, 5.233], [6.26, 6.941, 1.934], [9.02, 7.32, 1.647], [7.331, 9.237, 2.849], [4.186, 10.861, 2.435], [3.922, 2.268, 9.313], [2.773, 7.738, 7.902], [4.35, 2.947, 1.98], [9.554, 7.865, 6.592], [1.49, 7.149, 0.725], [8.042, 4.599, 10.547], [10.127, 4.993, 8.83], [5.902, 0.889, 7.324], [10.809, 0.157, 10.42], [8.674, 1.904, 9.625], [8.79, 6.186, 4.561], [7.396, 7.329, 10.552], [2.917, 10.62, 5.012], [8.377, 10.8, 6.271], [3.623, 6.335, 6.149], [1.801, 5.88, 9.62], [9.705, 2.091, 7.171], [3.47, 8.469, 10.364], [10.027, 7.028, 10.367], [3.334, 1.636, 6.628], [2.217, 3.604, 11.036], [0.022, 5.011, 0.238], [1.811, 3.727, 2.584], [0.759, 1.62, 5.788], [6.95, 8.509, 6.003], [3.655, 0.929, 0.396], [0.276, 10.371, 5.857], [9.706, 0.49, 1.794], [4.407, 5.796, 3.614], [4.243, 5.999, 9.406], [10.385, 11.11, 8.029], [3.967, 6.071, 1.012], [2.314, 10.631, 7.911], [7.182, 10.049, 8.677], [8.132, 3.637, 3.603], [4.348, 4.217, 7.19], [5.672, 9.494, 0.722], [5.513, 3.688, 11.092], [10.764, 9.008, 0.734], [2.351, 3.836, 5.254], [7.637, 2.742, 1.215], [10.983, 2.812, 10.52], [6.991, 0.749, 2.847], [1.876, 10.317, 0.154], [4.587, 10.482, 9.844], [5.815, 10.81, 5.032], [1.481, 4.826, 7.548], [4.738, 8.681, 3.683], [0.977, 1.453, 1.345], [7.815, 6.288, 7.901], [6.431, 1.097, 10.715], [3.272, 8.59, 1.752], [10.201, 3.208, 2.376]], "Ta": [[4.774, 5.069, 5.34], [4.751, 2.368, 7.699], [3.137, 5.837, 7.943], [8.624, 1.735, 2.679], [3.839, 2.705, 0.067], [3.67, 10.139, 0.523], [6.543, 10.484, 10.38], [0.61, 3.268, 1.274], [8.523, 6.124, 9.63], [10.418, 1.582, 9.033], [10.882, 6.846, 0.96], [7.515, 8.216, 1.207], [7.188, 2.882, 10.281], [2.705, 9.37, 3.536], [6.591, 10.358, 6.753], [0.212, 10.772, 1.146], [10.009, 0.605, 6.082], [0.546, 4.379, 9.459], [5.875, 10.362, 3.254], [3.504, 9.349, 8.539], [7.961, 6.994, 6.125], [9.719, 4.736, 3.787]], "Ti": [[3.019, 6.725, 10.852], [0.959, 3.474, 6.242], [2.043, 0.301, 6.289], [4.539, 7.163, 2.444]]}}, "structure_relaxed_by_dft": {"cubic_cell_side_angstrom": 11.166, "positions_angstrom": {"Bi": [[6.174, 4.168, 2.109], [10.029, 9.398, 9.532], [3.156, 2.391, 3.718], [0.458, 8.238, 6.571]], "O": [[1.154, 10.232, 2.725], [10.786, 5.807, 2.604], [0.74, 2.712, 8.264], [0.582, 8.661, 8.637], [1.914, 7.982, 4.351], [9.37, 1.287, 4.4], [4.871, 9.429, 7.406], [6.465, 5.676, 5.595], [8.029, 9.833, 0.155], [6.418, 3.12, 8.605], [4.982, 3.275, 4.565], [10.767, 4.158, 5.197], [6.224, 6.94, 1.91], [9.006, 7.299, 1.655], [7.331, 9.22, 2.859], [4.135, 10.851, 2.449], [3.95, 2.275, 9.296], [2.757, 7.727, 7.853], [4.379, 2.941, 1.972], [9.509, 7.826, 6.806], [1.48, 7.153, 0.675], [8.042, 4.603, 10.562], [10.092, 4.996, 8.784], [5.89, 0.876, 7.299], [10.775, 0.153, 10.416], [8.676, 1.875, 9.636], [8.876, 6.191, 4.624], [7.392, 7.333, 10.535], [2.926, 10.652, 4.997], [8.358, 10.779, 6.272], [3.627, 6.328, 6.103], [1.822, 5.846, 9.582], [9.7, 2.075, 7.178], [3.463, 8.46, 10.366], [10.013, 7.015, 10.325], [3.315, 1.675, 6.637], [2.229, 3.603, 11.02], [0.021, 5.003, 0.197], [1.834, 3.716, 2.569], [0.753, 1.613, 5.767], [6.942, 8.478, 6.013], [3.646, 0.924, 0.397], [0.272, 10.339, 5.85], [9.694, 0.491, 1.804], [4.405, 5.739, 3.563], [4.254, 6.027, 9.369], [10.384, 11.076, 8.013], [3.945, 6.061, 1.005], [2.289, 10.665, 7.92], [7.16, 10.021, 8.664], [8.119, 3.663, 3.575], [4.362, 4.235, 7.186], [5.652, 9.502, 0.756], [5.519, 3.703, 11.063], [10.73, 8.997, 0.693], [2.39, 3.842, 5.231], [7.637, 2.729, 1.192], [10.995, 2.808, 10.485], [6.973, 0.749, 2.836], [1.849, 10.299, 0.135], [4.561, 10.458, 9.847], [5.805, 10.77, 5.017], [1.456, 4.846, 7.503], [4.724, 8.66, 3.671], [0.962, 1.456, 1.321], [7.69, 6.191, 7.895], [6.384, 1.106, 10.686], [3.222, 8.581, 1.775], [10.2, 3.19, 2.369]], "Ta": [[4.77, 5.046, 5.31], [4.797, 2.383, 7.686], [3.148, 5.823, 7.904], [8.613, 1.746, 2.683], [3.852, 2.703, 0.059], [3.639, 10.131, 0.542], [6.509, 10.474, 10.363], [0.622, 3.289, 1.255], [8.488, 6.105, 9.591], [10.421, 1.567, 9.013], [10.858, 6.856, 0.921], [7.503, 8.212, 1.206], [7.204, 2.869, 10.287], [2.674, 9.37, 3.563], [6.57, 10.311, 6.749], [0.203, 10.782, 1.138], [10.001, 0.575, 6.078], [0.531, 4.381, 9.41], [5.865, 10.353, 3.228], [3.443, 9.343, 8.546], [7.96, 6.959, 6.154], [9.735, 4.726, 3.768]], "Ti": [[3.014, 6.708, 10.823], [0.992, 3.468, 6.216], [2.059, 0.336, 6.294], [4.506, 7.161, 2.449]]}}, "run_times": ["melt and quench on the learned potential PET-MAD-S 1.6 (with VASP's single points, to correct its pressure), 6 runs (96 to 102 atoms): 7,610 to 13,563 s each on 4 vCPUs (AMD EPYC).", "r²SCAN+rVV10 relaxation in VASP, 6 runs (96 to 102 atoms): 1,304 to 4,322 s each on 16 vCPUs (AMD EPYC).", "r²SCAN response to a field in VASP, 4 runs (99 to 102 atoms): 1,318 to 4,580 s each on 16 vCPUs (AMD EPYC, Intel Xeon).", "r²SCAN response to a field in VASP (again, by damped steps, as the Born charges had missed their sum rule), 3 runs (99 atoms): 2,343 to 7,143 s each on 16 vCPUs (AMD EPYC, Intel Xeon).", "r²SCAN+rVV10 force constants in VASP, 4 runs (99 to 102 atoms): 626 to 1,201 s each on 16 vCPUs (AMD EPYC).", "r²SCAN+rVV10 elastic constants in VASP, 6 runs (96 to 102 atoms): 932 to 1,418 s each on 16 vCPUs (AMD EPYC, Intel Xeon).", "HSE06 levels in VASP, 4 runs (99 to 102 atoms): 244 to 375 s each on 16 vCPUs (AMD EPYC).", "r²SCAN optical spectrum in VASP, 4 runs (99 to 102 atoms): 758 to 1,109 s each on 16 vCPUs (AMD EPYC)."]}